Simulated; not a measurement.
{"formula": "RbNdW2O8", "space_group": "C2/c", "property": "effective masses", "method": {"name": "r²SCAN without spin–orbit coupling or phonons, as the bare bands' conductivity masses, averaged over each edge's carriers at 300 K", "program": "Our DFT code and BoltzTraP2 26.3.1"}, "notes": ["A carrier's mass is the harmonic mean over directions.", "The distance to the next band is the least at one k-point, among the states within 0.1 eV of the edge.", "Spin–orbit coupling on its heavy atoms can change the masses markedly.", "Real 4f levels, which are left out, can lie within the gap, and then take the place of a band edge.", "Coordinates of k are in the reciprocal axes of the conventional cell.", "The remaining notes are on the crystal's structure and ground state.", "Nd is calculated as trivalent, with its 4f electrons held in the core, so their moment and levels are left out. Its PAW file is pslibrary's, regenerated with an added f projector that was set by agreement with VASP.", "The gap in r²SCAN is usually too narrow, but the 4f levels that are left out, above all Pr's and Tb's, can really lie inside a wide gap, and make the real one narrower still.", "The ground state's values with spin–orbit coupling are our DFT code's without it, plus the changes that VASP finds in r²SCAN, since our DFT code can't add it with our PAW files that hold 4f electrons in the core."], "caution": "Some of these results are doubtful; see the notes after them.", "structure": {"cell": {"a": 10.822, "b": 10.681, "c": 7.685, "beta": 130.58}, "sites": [["Rb", "4e", 0, 0.1974, 0.25], ["Nd", "4e", 0, 0.7729, 0.25], ["W", "8f", 0.1921, 0.4992, 0.7325], ["O", "8f", 0.0249, 0.3947, 0.9757], ["O", "8f", 0.132, 0.0751, 0.6926], ["O", "8f", 0.1869, 0.4302, 0.4366], ["O", "8f", 0.2326, 0.1563, 0.137]], "relaxed_in": "r²SCAN", "starting_structure": "a calculated one from the Materials Project"}, "values": {"electron_mass_mₑ": 4.3, "electron_masses_by_direction_mₑ": {"at 17° from a": 3.0, "at 17° from the normal to the ab plane": 3.6, "along b": 11}, "electron_density_of_states_mass_mₑ": 6.3, "effective_density_of_conduction_states_at_300_K_per_cm3": 4e+20, "conduction_bottom_at": "near k = (0, 0.5, 0)", "distance_to_the_next_conduction_band_eV": 0.08, "hole_mass_mₑ": 6.0, "hole_masses_by_direction_mₑ": {"along c": 3.0, "normal to the bc plane": 7.5, "along b": 32}, "hole_density_of_states_mass_mₑ": 12, "effective_density_of_valence_states_at_300_K_per_cm3": 1e+21, "valence_top_at": "near k = (0, 0.5, 0)", "distance_to_the_next_valence_band_eV": 0.0}, "ground_state": {"method": "r²SCAN", "program": "our DFT code", "energy_above_hull_meV_per_atom": 0, "magnetic_order_without_4f_moments": "none"}, "notes_on_the_results": {"on_the_method": {"known_error": "We have no test on bands as narrow as its electrons' and holes', whose masses depend strongly on the functional, and whose real carriers often hop as small polarons."}}, "run_times": {"this_property": ["Our DFT code, r²SCAN single point with band energies, 5 runs (24 atoms, 3×3×3 k-mesh): from 11 s (bands at 53 k-points) to 25 s (bands at 320 k-points) on 16 vCPUs (AMD EPYC), summing to 1.8 min.", "Our DFT code, r²SCAN single point with band energies (24 atoms, 3×3×3 k-mesh, bands at 2 k-points): 12 s on 4 vCPUs (AMD EPYC).", "BoltzTraP2, band interpolation and Boltzmann transport (24 atoms, 14 bands, 555 irreducible k-points): 10 s on 4 vCPUs (AMD EPYC).", "Together these used 29 vCPU-minutes."]}}